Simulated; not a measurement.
{"formula": "Fe3S8", "space_group": "R-3", "property": "orbital make-up of the electronic states", "method": {"name": "r²SCAN, with Löwdin's projections of the states", "program": "our DFT code", "known_error": "In our tests on 61 crystals, our DFT code and VASP agreed within 0.05 eV on a centre and 1 point on a share nine times in ten, but another choice of orbitals often changes a share by 10 to 60% of itself, and typically moves a centre by 0.1 eV, or by 0.3 for an early metal's d and 0.7 for a metal's p."}, "notes": ["Our DFT code projects the states on free atoms' orbitals, made orthogonal by Löwdin's method, and our own script averages over energy, so counts and shares are approximate.", "A shell's centre is the mean energy of the middle 80% of its filled states, over all its element's atoms, and its marks are the means around their 10% and 90% points. Its count includes its share of the bonds, so a formally empty shell has one too.", "Energies are from the Fermi level, and states are counted down to −12 eV, or −17 for S 3p. A shell may have gaps between its marks, so its centre is a mean and needn't be a level. Weight in a distant band can pull a mark far out, and the centre too.", "Densities of states are of both spins, and are converged to about 5%, except beside narrow peaks and in dips. Those at the Fermi level are averaged over about 0.1 eV, so beside a steep edge they take in its tail.", "The rest of the states lies in shells that aren't named, such as most elements' outer s, or in no orbital, as between the atoms. Most metals' empty p shells aren't projected on, so their neighbours' counts and shares take in part of that weight.", "The remaining notes are on the crystal's structure and ground state.", "Without a U, r²SCAN can turn an insulating sulfide or selenide with moments into a metal, as r²SCAN did GaV₄S₈ in our tests, though most such metals had no gap in HSE06 either.", "r²SCAN can give a metal moments that are too large, or that the real one lacks, and can choose the wrong order."], "structure": {"cell": {"a": 7.786, "c": 9.434}, "sites": [["Fe", "9d", 0.5, 0, 0.5], ["S", "6c", 0, 0, 0.115], ["S", "18f", 0.0204, 0.2726, 0.3654]], "relaxed_in": "r²SCAN", "starting_structure": "a calculated one from the Alexandria database"}, "values": {"filled_shells": {"Fe 3d": {"electrons_per_atom": 6.8, "centre_eV": -1.99, "lower_mark_eV": -4.8, "upper_mark_eV": -0.8}, "S 3p": {"electrons_per_atom": 4.3, "centre_eV": -4.55, "lower_mark_eV": -8.3, "upper_mark_eV": -1.4}}, "states_at_the_fermi_level_per_eV_per_atom": 0.12, "mean_states_per_eV_per_atom_in_ranges_from_the_fermi_level": {"−1.5 to 0 eV": 0.81, "−0.3 to 0 eV": 0.2, "0 to 0.3 eV": 0.13, "0 to 1.5 eV": 0.34}, "shares_at_the_fermi_level_percent": {"Fe 3d": 67, "S 3p": 29, "the rest": 4}, "states_at_the_fermi_level_per_eV_per_atom_of_its_element": {"Fe 3d": 0.28, "S 3p": 0.046}}, "ground_state": {"method": "r²SCAN", "program": "our DFT code", "energy_above_hull_meV_per_atom": 77, "magnetic_order": "ferromagnetic"}, "notes_on_the_results": {"notes": ["Within 1.5 eV of the Fermi level the density of states, per eV and atom and averaged over about 0.1 eV, is highest (1.57) at −1.30 eV. It stays above half of that from −1.88 to −0.68 eV, which reaches beyond those 1.5 eV. Within 1.5 eV of the Fermi level it is lowest (0.096) at +0.10 eV."]}, "run_times": {"this_property": ["Our DFT code, r²SCAN single point with density of states (11 atoms, 7×7×7 k-mesh, 12×12×12 k-mesh for the density of states, spin-polarised): 41 s on 16 vCPUs (AMD EPYC)."]}}